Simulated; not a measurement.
{"formula": "MoIrZn2", "space_group": "P4mm", "property": "orbital make-up of the electronic states", "method": {"name": "r²SCAN, with Löwdin's projections of the states", "program": "our DFT code", "known_error": "In our tests on 61 crystals, our DFT code and VASP agreed within 0.05 eV on a centre and 1 point on a share nine times in ten, but another choice of orbitals often changes a share by 10 to 60% of itself, and typically moves a centre by 0.1 eV, or by 0.3 for an early metal's d and 0.7 for a metal's p."}, "notes": ["Our DFT code projects the states on free atoms' orbitals, made orthogonal by Löwdin's method, and our own script averages over energy, so counts and shares are approximate.", "A shell's centre is the mean energy of the middle 80% of its filled states, over all its element's atoms, and its marks are the means around their 10% and 90% points. Its count includes its share of the bonds, so a formally empty shell has one too.", "In our tests against measurement (in arXiv:1505.05245 and arXiv:2007.11150), r²SCAN put the d states of Zn and Cd 1.6 to 3.2 eV too high.", "Energies are from the Fermi level, and states are counted down to −12 eV, or −17 for Mo 4d and Zn 3d. A shell may have gaps between its marks, so its centre is a mean and needn't be a level. Weight in a distant band can pull a mark far out, and the centre too.", "Densities of states are of both spins, and are converged to about 5%, except beside narrow peaks and in dips. Those at the Fermi level are averaged over about 0.1 eV, so beside a steep edge they take in its tail.", "The rest of the states lies in shells that aren't named, such as most elements' outer s, or in no orbital, as between the atoms. Most metals' empty p shells aren't projected on, so their neighbours' counts and shares take in part of that weight.", "These states are calculated without spin–orbit coupling, which would split Ir 5d."], "values": {"filled_shells": {"Mo 4d": {"electrons_per_atom": 5.5, "centre_eV": -2.57, "lower_mark_eV": -5.5, "upper_mark_eV": -0.6}, "Ir 5d": {"electrons_per_atom": 8.1, "centre_eV": -3.32, "lower_mark_eV": -5.8, "upper_mark_eV": -1.2}, "Zn 3d": {"electrons_per_atom": 10.0, "centre_eV": -7.58, "lower_mark_eV": -8.2, "upper_mark_eV": -6.9}}, "states_at_the_fermi_level_per_eV_per_atom": 0.36, "mean_states_per_eV_per_atom_in_ranges_from_the_fermi_level": {"−1.5 to 0 eV": 0.66, "−0.3 to 0 eV": 0.4, "0 to 0.3 eV": 0.33, "0 to 1.5 eV": 0.41}, "shares_at_the_fermi_level_percent": {"Mo 4d": 56, "Ir 5d": 23, "Zn 3d": 1, "the rest": 20}, "states_at_the_fermi_level_per_eV_per_atom_of_its_element": {"Mo 4d": 0.81, "Ir 5d": 0.33, "Zn 3d": 0.01}}, "structure": {"cell": {"a": 2.854, "c": 6.97}, "sites": [["Mo", "1a", 0, 0, 0], ["Ir", "1b", 0.5, 0.5, 0.2477], ["Zn", "1a", 0, 0, 0.4938], ["Zn", "1b", 0.5, 0.5, 0.7344]], "relaxed_in": "r²SCAN", "starting_structure": "a calculated one from the Alexandria database"}, "ground_state": {"method": "r²SCAN", "program": "our DFT code", "energy_above_hull_meV_per_atom": 57, "magnetic_order": "none"}, "notes_on_the_results": {"notes": ["Within 1.5 eV of the Fermi level the density of states, per eV and atom and averaged over about 0.1 eV, is highest (1.11) at +1.35 eV. Within 1.5 eV of the Fermi level it is lowest (0.12) at +0.80 eV."]}, "run_times": {"this_property": ["Our DFT code, r²SCAN single point with density of states (4 atoms, 720 k-points, 5,290-point k-mesh for the density of states): 51 s on 4 vCPUs (Intel Xeon)."]}}